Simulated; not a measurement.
{"formula": "Sn2Se3S", "space_group": "P-1", "property": "surface energy and band edges", "of": {"face": "(1 0 0)", "termination": "3 Se, with S at 0.16 Å beneath it as cut"}, "method": {"name": "r²SCAN+rVV10 on a slab, with HSE06 for the band edges that are marked so", "program": "dft", "known_error": "In our tests on ten faces, ionisation energies were on average 0.4 eV off in HSE06 and 0.8 in r²SCAN, and up to 1.1 and 1.7 too low (MgO), and seven faces' affinities 0.3 and 0.4 eV off on average, and up to 0.9 and 1.2; the surface energy is untested."}, "notes": ["Layers, chains or molecules can stay where the learned potential left them, with forces under the limit, so the outer atoms' moves are unsure.", "The cut breaks no bond between nearest neighbours.", "The slab is bare and stoichiometric. A learned potential (PET-OMat) chose its cut and starting positions, from which r²SCAN+rVV10 relaxed it, with its middle held. A reconstruction may have been missed.", "The values leave out spin–orbit coupling."], "caution": "The crystal's structure or ground state is in some doubt; see the notes after the results.", "structure": {"cell": {"a": 6.661, "b": 7.566, "c": 7.566, "alpha": 60.01, "beta": 73.25, "gamma": 89.72}, "sites": [["Sn", "2i", 0.0006, 0.0001, 0.2527], ["Sn", "2i", 0.001, 0.502, 0.7486], ["Se", "2i", 0.251, 0.8739, 0.9988], ["Se", "2i", 0.2525, 0.3744, 0.4983], ["Se", "2i", 0.2526, 0.3753, 0.9988], ["S", "2i", 0.2273, 0.8705, 0.5073]], "relaxed_in": "r²SCAN+rVV10", "starting_structure": "a calculated one from the Open Quantum Materials Database", "slab": {"atoms": 36, "thickness_A": 18.9, "surface_cell": {"a": 7.57, "b": 7.57, "gamma": 60.0}}}, "values": {"surface_energy_J_per_m2": 0.13, "cleavage_energy_meV_per_A2": 16.6, "ionisation_energy_eV": 6.38, "electron_affinity_eV": 5.66, "ionisation_energy_hse06_eV": 6.58, "electron_affinity_hse06_eV": 5.47, "gap_at_face_eV": 0.71, "tensile_surface_stress_averaged_over_directions_N_per_m": 0.1, "outer_atoms_move_out_from_slab_middle_A": {"Se": 0.01}}, "ground_state": {"method": "r²SCAN+rVV10", "program": "dft", "energy_above_hull_meV_per_atom": 10, "magnetic_order": "none"}, "notes_on_the_results": {"notes": ["The remaining notes are on the crystal's structure and ground state.", "At its size, the gap in r²SCAN+rVV10 is typically 20 to 40% too narrow, by our tests, and can be under half the real one."]}, "run_times": {"this_property": ["The learned potential PET-OMat, first guess at the structure, which DFT may not use (12 atoms): 14 s on 4 vCPUs (AMD EPYC).", "The learned potential PET-OMat, screening and relaxations of candidate slabs, 3 runs (at most 128 atoms): from 55 s (1 face) to 3.7 min (14 faces) on 16 vCPUs (AMD EPYC), summing to 6.0 min.", "r²SCAN+rVV10 relaxation in a fixed cell, 10 runs (cell with vacuum): from 19 s (24 atoms, 9 k-points, 4 steps) to 87 s (60 atoms, 6 k-points, 6 steps) on 16 vCPUs (AMD EPYC), summing to 9.3 min.", "r²SCAN+rVV10 single point, 18 runs: from 10 s (12 atoms, 96 k-points) to 74 s (60 atoms, 12 k-points, cell with vacuum) on 16 vCPUs (AMD EPYC), summing to 9.5 min.", "r²SCAN+rVV10 single point with band energies, 6 runs: from 8 s (12 atoms, 64 k-points, bands at 1 k-point) to 2.0 min (60 atoms, 12 k-points, bands at 17 k-points, cell with vacuum) on 16 vCPUs (AMD EPYC), summing to 8.5 min.", "r²SCAN+rVV10 single point with band energies (12 atoms, 48 k-points, bands at 1 k-point): 16 s on 4 vCPUs (AMD EPYC).", "HSE06 single point with band energies (12 atoms, 48 k-points, bands at 4 k-points): 35 s on 32 vCPUs (AMD EPYC).", "HSE06 single point, 5 runs (cell with vacuum): from 82 s (24 atoms, 9 k-points) to 3.4 min (36 atoms, 6 k-points) on 16 vCPUs (AMD EPYC), summing to 12 min.", "Together these used 12 vCPU-hours.", "These runs were for 5 cuts of its faces together."]}}